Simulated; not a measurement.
{"series": "elimination from an adsorbed fragment, as the crystal changes (reaction: CH₃* + H* → CH₂* + H₂(g); face: (10-10); cover of the other sites: none; site: two bonded surface atoms)", "what_changes": "the crystal", "about": "These values are gathered from the members' own records, and the series may have further members that aren't given here. A pair of members is compared in the methods that have both. The methods disagree on it if two put it in opposite orders, each by more than any stated margin, and it's otherwise too close to tell if one is within that margin. Signs are counted likewise. A percentage is null where the mean size is within the margin. Agreement between methods doesn't show that they're right.", "quantities": [{"quantity": "the barrier from the lowest earlier minimum on the surface to the saddle, in eV", "methods_and_checks": ["Plane-wave PAW DFT on slabs in the DFT code, with no zero-point terms. A learned potential proposed the structures, r²SCAN+rVV10 converged them, and any other method is a single point on those. This sort of step hasn't been checked against measurements. Where 17 of our saddles' energies from the gas were set against experiments, mostly for small molecules on silicon and metals, r²SCAN+rVV10 was off by 0.38 eV on average (70% of their mean size), and too low in 16. On the same structures the error was 0.30 eV (55%) in rev-vdW-DF2, 0.28 eV (51%) in RPBE. RPBE has no dispersion term, so can put a state that dispersion binds, as it does a large adsorbed molecule, far too high. The methods' agreement is therefore also counted without it."], "members": [{"member": "GaN, at two bonded surface atoms (Ga–CH₃ and N–H)", "note": "Its own record lists a doubt.", "r²SCAN+rVV10": 4.55, "HSE06-D3(BJ)": 4.84, "rev-vdW-DF2": 4.24, "RPBE": 4.38, "ωB97M-V": 5.0}, {"member": "InN, at two bonded surface atoms (In–CH₃ and N–H)", "note": "Its own record lists a doubt.", "r²SCAN+rVV10": 3.5, "HSE06-D3(BJ)": 3.82, "rev-vdW-DF2": 3.06, "RPBE": 3.17}], "agreement": {"margin": 0.03, "all methods but RPBE": {"on_each_member's_sign": {"agree": 2, "disagree": 0}, "on_each_pair's_order": {"agree": 1, "disagree": 0}}, "all methods": {"on_each_member's_sign": {"agree": 2, "disagree": 0}, "on_each_pair's_order": {"agree": 1, "disagree": 0}}, "HSE06-D3(BJ) against r²SCAN+rVV10": {"on_each_member's_sign": {"agree": 2, "disagree": 0}, "on_each_pair's_order": {"agree": 1, "disagree": 0}, "mean_difference": 0.305, "mean_absolute_difference_as_percent_of_the_mean_size": 7.6, "mean_absolute_difference_in_changes_between_members_as_percent_of_their_mean_size": 2.9}, "rev-vdW-DF2 against r²SCAN+rVV10": {"on_each_member's_sign": {"agree": 2, "disagree": 0}, "on_each_pair's_order": {"agree": 1, "disagree": 0}, "mean_difference": -0.375, "mean_absolute_difference_as_percent_of_the_mean_size": 9.3, "mean_absolute_difference_in_changes_between_members_as_percent_of_their_mean_size": 12.4}, "RPBE against r²SCAN+rVV10": {"on_each_member's_sign": {"agree": 2, "disagree": 0}, "on_each_pair's_order": {"agree": 1, "disagree": 0}, "mean_difference": -0.25, "mean_absolute_difference_as_percent_of_the_mean_size": 6.2, "mean_absolute_difference_in_changes_between_members_as_percent_of_their_mean_size": 15.2}}}, {"quantity": "the largest rise on the whole way from the reactants to the products, any desorption included, in eV", "methods_and_checks": ["Plane-wave PAW DFT on slabs in the DFT code, with no zero-point terms. A learned potential proposed the structures, r²SCAN+rVV10 converged them, and any other method is a single point on those. This sort of step hasn't been checked against measurements. Where 17 of our saddles' energies from the gas were set against experiments, mostly for small molecules on silicon and metals, r²SCAN+rVV10 was off by 0.38 eV on average (70% of their mean size), and too low in 16. On the same structures the error was 0.30 eV (55%) in rev-vdW-DF2, 0.28 eV (51%) in RPBE. RPBE has no dispersion term, so can put a state that dispersion binds, as it does a large adsorbed molecule, far too high. The methods' agreement is therefore also counted without it."], "members": [{"member": "GaN, at two bonded surface atoms (Ga–CH₃ and N–H)", "note": "Its own record lists a doubt.", "r²SCAN+rVV10": 4.55, "HSE06-D3(BJ)": 4.84, "rev-vdW-DF2": 4.24, "RPBE": 4.38, "ωB97M-V": 5.0}, {"member": "InN, at two bonded surface atoms (In–CH₃ and N–H)", "note": "Its own record lists a doubt.", "r²SCAN+rVV10": 3.5, "HSE06-D3(BJ)": 3.82, "rev-vdW-DF2": 3.06, "RPBE": 3.17}], "agreement": {"margin": 0.03, "all methods but RPBE": {"on_each_member's_sign": {"agree": 2, "disagree": 0}, "on_each_pair's_order": {"agree": 1, "disagree": 0}}, "all methods": {"on_each_member's_sign": {"agree": 2, "disagree": 0}, "on_each_pair's_order": {"agree": 1, "disagree": 0}}, "HSE06-D3(BJ) against r²SCAN+rVV10": {"on_each_member's_sign": {"agree": 2, "disagree": 0}, "on_each_pair's_order": {"agree": 1, "disagree": 0}, "mean_difference": 0.305, "mean_absolute_difference_as_percent_of_the_mean_size": 7.6, "mean_absolute_difference_in_changes_between_members_as_percent_of_their_mean_size": 2.9}, "rev-vdW-DF2 against r²SCAN+rVV10": {"on_each_member's_sign": {"agree": 2, "disagree": 0}, "on_each_pair's_order": {"agree": 1, "disagree": 0}, "mean_difference": -0.375, "mean_absolute_difference_as_percent_of_the_mean_size": 9.3, "mean_absolute_difference_in_changes_between_members_as_percent_of_their_mean_size": 12.4}, "RPBE against r²SCAN+rVV10": {"on_each_member's_sign": {"agree": 2, "disagree": 0}, "on_each_pair's_order": {"agree": 1, "disagree": 0}, "mean_difference": -0.25, "mean_absolute_difference_as_percent_of_the_mean_size": 6.2, "mean_absolute_difference_in_changes_between_members_as_percent_of_their_mean_size": 15.2}}}]}